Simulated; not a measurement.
{"formula": "K2PtP2", "space_group": "Cmcm", "property": "effective masses", "method": {"name": "r²SCAN+rVV10 without spin–orbit coupling or phonons, as the bare bands' conductivity masses, averaged over each edge's carriers at 300 K", "program": "The DFT code and BoltzTraP2 26.3.1"}, "notes": ["A carrier's mass is the harmonic mean over directions.", "The distance to the next band is the least at one k-point, among the states within 0.1 eV of the edge.", "Spin–orbit coupling on its heavy atoms can change the masses markedly.", "Coordinates of k are in the reciprocal axes of the conventional cell."], "caution": "Some of these results are doubtful; see the notes after them.", "values": {"electron_mass_mₑ": 1.0, "electron_masses_by_direction_mₑ": {"along a": 0.45, "along c": 2.3, "along b": 4.2}, "electron_density_of_states_mass_mₑ": 3.3, "effective_density_of_conduction_states_at_300_K_per_cm3": 1.5e+20, "conduction_bottom_at": "near k = (0.54, 0.04, 0.31)", "distance_to_the_next_conduction_band_eV": 0.0, "hole_mass_mₑ": 0.41, "hole_masses_by_direction_mₑ": {"along c": 0.14, "along b": 17, "along a": 35}, "hole_density_of_states_mass_mₑ": 3.8, "effective_density_of_valence_states_at_300_K_per_cm3": 1.9e+20, "valence_top_at": "near k = (0.39, 1, 0)", "distance_to_the_next_valence_band_eV": 1.09}, "structure": {"cell": {"a": 6.221, "b": 13.932, "c": 5.935}, "sites": [["K", "4c", 0, 0.2088, 0.25], ["K", "4c", 0, 0.5784, 0.25], ["Pt", "4a", 0, 0, 0], ["P", "8g", 0.1755, 0.8891, 0.25]], "relaxed_in": "r²SCAN+rVV10", "starting_structure": "a calculated one, made by putting other elements into a structure from the Materials Project or the Crystallography Open Database and relaxing it with the learned potential PET-OMat"}, "ground_state": {"method": "r²SCAN+rVV10", "program": "dft", "energy_above_hull_meV_per_atom": 29, "magnetic_order": "none"}, "notes_on_the_results": {"notes": ["HSE06 puts the conduction bottom at Γ, so the electrons' masses may differ from these.", "The gap of these bands, 0.63 eV, is well under HSE06's with spin–orbit coupling, 1.13, so a light band's mass is probably too light.", "The remaining notes are on the crystal's structure and ground state.", "At its size, the gap in r²SCAN+rVV10 is typically 20 to 40% too narrow, by our tests, and can be under half the real one."], "on_the_method": {"known_error": "These bands' gap is far from HSE06's, which our tests don't cover, and a light band's mass can then be off by a factor of two or more."}}, "run_times": {"this_property": ["r²SCAN+rVV10 single point with band energies, 6 runs (10 atoms, 96 k-points): from 6 s (bands at 42 k-points) to 14 s (bands at 320 k-points) on 16 vCPUs, summing to 56 s.", "r²SCAN+rVV10 single point with band energies (10 atoms, 96 k-points, bands at 2 k-points): 7 s on 4 vCPUs (AMD EPYC).", "BoltzTraP2, band interpolation and Boltzmann transport (10 atoms, 4 bands, 719 irreducible k-points): 20 s on 4 vCPUs (AMD EPYC).", "Together these used 17 vCPU-minutes."]}}